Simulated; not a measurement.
{"formula": "Nd2AlVO6", "space_group": "P2_1/c", "property": "refractive index and optical absorption", "method": {"name": "r²SCAN+U by independent particles, moved to HSE06's gap, without excitons, local fields, phonons or spin–orbit coupling", "program": "our DFT code", "known_error": "We have no test on magnets or with 4f electrons held in the core, and in our tests on 54 other crystals with direct gaps over 1.2 eV, it missed the refractive index measured below the gap by 3% on average."}, "notes": ["The onsets share the error of HSE06's gap. In our tests on seven magnetic oxides of Ti or V, HSE06's gap was 0.9 to 2.2 eV wider than the measured one.", "Coordinates of k are in the reciprocal axes of the conventional cell.", "The remaining notes are on the crystal's structure and ground state.", "Nd is calculated as trivalent, with its 4f electrons held in the core, so their moment and levels are left out. Its PAW file is pslibrary's, regenerated with an added f projector that was set by agreement with VASP.", "In our tests on oxides, the gap in r²SCAN with a U missed measured ones by 0.5 eV on average, and was about as often too wide as too narrow.", "r²SCAN+U can choose the wrong magnetic order, or give one to a crystal that really has none."], "caution": "Some of these results are doubtful; see the notes after them.", "values": {"refractive_index_at_long_wavelengths": 2.04, "electronic_permittivity": 4.17, "refractive_index_at_589_nm": 2.08, "refractive_index_at_589_nm_by_polarisation": {"nearly perpendicular to the ab plane": 2.02, "along b": 2.1, "at 10° from a": 2.11}, "birefringence_at_long_wavelengths": 0.087, "birefringence_at_589_nm": 0.096, "abbe_number": 40, "onset_of_direct_absorption_at_1_per_μm_eV": 3.24, "onset_above_band_gap_eV": 0.29, "onset_of_direct_absorption_at_10_per_μm_eV": 5.33, "direct_absorption_at_589_nm_per_μm": 0, "efficiency_of_an_ideal_solar_cell_0.5_μm_thick_by_direct_absorption_percent": 1.5}, "structure": {"cell": {"a": 5.383, "b": 5.407, "c": 9.443, "beta": 124.67}, "sites": [["Nd", "4e", 0.2422, 0.0359, 0.7498], ["Al", "2a", 0, 0, 0], ["V", "2d", 0.5, 0, 0.5], ["O", "4e", 0.1728, 0.2222, 0.4601], ["O", "4e", 0.2377, 0.7128, 0.4608], ["O", "4e", 0.3134, 0.0139, 0.2394]], "relaxed_in": "r²SCAN+U (U = 1 eV on V)", "starting_structure": "a calculated one from the Alexandria database"}, "ground_state": {"method": "r²SCAN+U", "program": "our DFT code", "energy_above_hull_meV_per_atom": 11, "magnetic_order_without_4f_moments": "antiferromagnetic"}, "notes_on_the_results": {"notes": ["Every transition is moved up by 1.56 eV, which makes the least direct gap 2.96 eV, as in HSE06. The band gap in HSE06 is 2.94 eV, and without phonons nothing is absorbed between the two.", "The transition across r²SCAN+U's least direct gap, at the zone-boundary point k = (0, 0, 0.5), is forbidden or nearly so: its Kane energy 2|p|²/m is under 0.01 eV. No transition at that point up to 3.0 eV higher has a mean Kane energy of 1 eV.", "Some polarisation reaches 1 per μm at 3.13 eV, but from 3.46 to 5.02 eV none does, and only at 5.12 eV do they all. The first polarisation lies along b and the last at 6° from a, 90° apart. In between, the strongest absorption falls back to 0.00 per μm, at 3.72 eV.", "Up to 10 eV, the mean ε₂, smoothed by 0.1 eV, has peaks of 0.13 at 3.3 eV and 7.2 at 9.4 eV.", "Sunlight (AM1.5G) offers 2.2 mA/cm² above the band gap of 2.94 eV, of which a film 500 nm thick on a mirror, with no reflection at its front, absorbs 0.6. With only the radiative loss of a perfect absorber with that gap, a film's efficiency would be 1.5%. That is as uncertain as the absorption near the edge.", "The shift exceeds the gap that it corrects, so the strength of the absorption near the edge is uncertain. Where that absorption is strong, the index is uncertain too, even at long wavelengths. In a magnet one shift for all transitions is crude, and those within an ion's own shell, which colour many such crystals, are missing. The 4f electrons of Nd are held in the core, so every transition from or to them is missing, and the real crystal can absorb light below these onsets.", "A weaker band lies below the main absorption, and the onset at 1 per μm may be either's."]}, "run_times": {"this_property": ["Our DFT code, HSE06 single point with band energies (20 atoms, 36 k-points, bands at 7 k-points, spin-polarised): 6.0 min on 16 vCPUs (AMD EPYC).", "Our DFT code, r²SCAN+U single point with independent-particle optics (20 atoms, 200 k-points, 100-point k-mesh for the optics, 157 bands, k·p interpolation between the k-points, spin-polarised): 50 s on 16 vCPUs (AMD EPYC).", "Our DFT code, r²SCAN+U single point with independent-particle optics (20 atoms, 200 k-points, 1 k-point for the optics, 55 empty bands, spin-polarised): 44 s on 16 vCPUs (AMD EPYC).", "Together these used 2.0 vCPU-hours."]}}